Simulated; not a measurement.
{"formula": "Tl2CeI4Br2", "space_group": "C2/m", "property": "relaxed structure and formation energy", "method": {"name": "r²SCAN+rVV10", "program": "our DFT code", "known_error": "On compounds with a large volume per atom in our tests, it missed measured formation enthalpies by 0.06 eV per atom and volumes by 1.7% on average. Its competing phases and elements may have used any of our builds. Put on one zero, their energies agreed within 0.13 meV per atom in nine of ten, but about one magnetic run in fifty ended in another state."}, "notes": ["The values with spin–orbit coupling rest on a further run, with no atom moved. All the others leave it out. In our tests on six compounds, our DFT code and VASP differed by 0.01 eV per atom on average in the coupling's effect on the formation energy.", "The hull is built from a list of measured and predicted phases of these elements, in the same method. Most of those were relaxed by a learned potential and then loosely by DFT, which in a few left the potential's cell as it was.", "Without spin–orbit coupling, which lowers free atoms of Tl, Pb, Bi and Po, the cohesive energy is too high.", "The formation energy is relative to hcp Tl, fcc Ce, solid I₂ and solid Br₂.", "Our list of phases has no other structure of this formula, so none was compared.", "r²SCAN leaves the 4f electron of trivalent Ce at the Fermi level, which can make an insulator a metal. A partly filled 4f shell has several states in r²SCAN, and a calculation can end in one that is up to 0.1 eV per atom above the lowest.", "Without spin–orbit coupling, the gap in r²SCAN+rVV10 of a halide of Tl or Pb is typically about 10% too narrow."], "caution": "Some of these results are doubtful; see the notes after them.", "structure": {"cell": {"a": 13.557, "b": 8.111, "c": 8.154, "beta": 128.05}, "sites": [["Tl", "4i", 0.2401, 0, 0.7432], ["Ce", "2a", 0, 0, 0], ["I", "8j", 0.0504, 0.2577, 0.7936], ["Br", "4i", 0.2497, 0, 0.3414]], "relaxed_in": "r²SCAN+rVV10", "before_relaxation": {"source": "a calculated one from the Alexandria database", "space_group": "C2/m", "cell": {"a": 14.314, "b": 8.495, "c": 7.77, "beta": 117.05}, "sites": [["Tl", "4i", 0.2609, 0, 0.7937], ["Ce", "2a", 0, 0, 0], ["I", "8j", 0.075, 0.2518, 0.8112], ["Br", "4i", 0.197, 0, 0.3185]]}}, "values": {"formation_energy_eV_per_atom": -1.161, "energy_above_hull_meV_per_atom": 68, "cohesive_energy_eV_per_atom": 3.14, "band_gap_eV": 0.95, "gap_is_direct": true, "least_direct_gap_eV": 0.95, "density_g_per_cm3": 5.72, "volume_Å3_per_atom": 39.23, "magnetic_order": "none", "formation_energy_with_spin_orbit_eV_per_atom": -1.12, "band_gap_with_spin_orbit_eV": 0.87, "least_direct_gap_with_spin_orbit_eV": 0.89, "dimensions_of_bonding": 3, "is_polar": false, "nearest_neighbours_Å": {"Ce–Br": 2.76, "Ce–I": 3.01, "Tl–Br": 3.36}, "neighbours": {"Tl": "1 Br at 3.36 Å and 4 I (2 at 3.53 and 2 at 3.60 Å) [2 more I at 4.22 Å]", "Ce": "2 Br at 2.76 Å and 4 I at 3.01 Å [CeBr₂I₄ octahedron]", "I": "1 Ce at 3.01 Å and 2 Tl at 3.53 and 3.60 Å", "Br": "1 Ce at 2.76 Å and 1 Tl at 3.36 Å"}, "lowest_mixture_of_other_formulas": [{"formula": "CeBr3", "space_group": "P6_3/m", "share_of_atoms": 0.296, "formation_energy_eV_per_atom": -2.185, "structure_is_from": "the Materials Project"}, {"formula": "Tl2CeI5", "space_group": "Pnma", "share_of_atoms": 0.296, "formation_energy_eV_per_atom": -1.221, "structure_is_from": "Alexandria"}, {"formula": "TlI3", "space_group": "Pnma", "share_of_atoms": 0.222, "formation_energy_eV_per_atom": -0.383, "structure_is_from": "the Materials Project"}, {"formula": "TlI", "space_group": "Cmcm", "share_of_atoms": 0.185, "formation_energy_eV_per_atom": -0.724, "structure_is_from": "the Materials Project"}], "energy_above_that_mixture_meV_per_atom": 68}, "notes_on_the_results": {"notes": ["DFT reaches this structure both by itself and after a learned potential has taken the relaxation's first steps. No distortion of lower symmetry was looked for, except any that an order of spins or orbitals brings, so the crystal may be unstable against one.", "The crystal's relaxation moved far from the starting structure.", "Through its 4 I and 1 Br, Tl shares edges with 2 Tl and 1 Ce, and corners with 3 Ce. Through its 4 I and 2 Br, Ce shares edges with 2 Tl, and corners with 6 Tl.", "No moments survive from a start with parallel spins.", "The band gap is direct, at Γ. The conduction bands are as low at the zone-boundary point k = (0.5, 0.5, −0.5), to within 0.01 eV. Here k is in the reciprocal axes of the conventional cell.", "Its Ce comes out tetravalent, with no moment, which is doubtful in a compound without N, O, F or Cl: in our tests Ce was trivalent in all 30 such compounds that had a gap and a measured structure, though most of their formulas ask for that. So the real crystal, if it exists, may have moments on Ce, and then a narrower gap or none, whatever the method's usual error."]}, "run_times": {"relaxation_and_ground_state": ["The learned potential PET-MAD, first guess at the structure, which DFT may not use (9 atoms): 12 s on 4 vCPUs (AMD EPYC).", "Our DFT code, r²SCAN+rVV10 single point, 3 runs (9 atoms): from 18 s (36 k-points) to 34 s (3×3×3 k-mesh, spin-polarised) on 4 vCPUs (Intel Xeon), summing to 77 s.", "Our DFT code, r²SCAN+rVV10 single point, 2 runs (9 atoms, 128 k-points): 10 to 11 s each on 16 vCPUs (Intel Xeon).", "Our DFT code, r²SCAN+rVV10 relaxation, 4 runs (9 atoms): from 4 s (3×3×3 k-mesh, 2 steps) to 12 s (24 k-points, 8 steps) on 16 vCPUs (Intel Xeon), summing to 38 s.", "Our DFT code, r²SCAN+rVV10 single point with band energies, 2 runs (9 atoms, 4×4×4 k-mesh): 16 s (bands at 33 k-points) and 17 s (bands at 116 k-points) on 16 vCPUs (Intel Xeon).", "Our DFT code, r²SCAN+rVV10+SOC single point with band energies (9 atoms, 36 k-points, bands at 12 k-points): 11 s on 16 vCPUs (Intel Xeon).", "Together these used 33 vCPU-minutes."]}}